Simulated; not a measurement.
{"formula": "ZrAu3", "space_group": "Pmmn", "property": "Bader charges", "method": {"name": "r²SCAN, with Bader's analysis of the density", "program": "our DFT code", "known_error": "In our tests on over 100 crystals, our DFT code's and VASP's mean charges of an element differed by 0.01 e in the median, and by about 0.3 e at most, in perchlorates, where our DFT code's match a calculation with all the electrons."}, "notes": ["Sites are numbered by element in the order of the structure's list, and are given only where an element's atoms differ by 0.05 e or more.", "A Bader charge is not an oxidation state: in a salt it's usually smaller, and in an alloy it also counts how the atoms share the space.", "Our own script averages the atoms' charges, and gives any maximum of the density on a bond between two like atoms of a non-metal or metalloid to those atoms.", "Electrons between the atoms, as in an electride, count as an atom's unless the density has a maximum there.", "The values leave out spin–orbit coupling."], "values": {"mean_charges_e": {"Zr": 1.89, "Au": -0.63}, "charges_of_unlike_sites_e": {"Au1": -0.6, "Au2": -0.65}, "mean_basin_volumes_Å3": {"Zr": 13.0, "Au": 20.0}}, "structure": {"origin_choice": 2, "cell": {"a": 4.841, "b": 6.13, "c": 4.923}, "sites": [["Zr", "2a", 0.25, 0.25, 0.1612], ["Au", "2b", 0.25, 0.75, 0.1601], ["Au", "4e", 0.25, 0.5032, 0.6647]], "relaxed_in": "r²SCAN", "starting_structure": "a calculated one from the Materials Project"}, "ground_state": {"method": "r²SCAN", "program": "our DFT code", "energy_above_hull_meV_per_atom": 0, "magnetic_order": "none"}, "run_times": {"this_property": ["Our DFT code, r²SCAN single point with Bader charges (8 atoms, 588 k-points): 21 s on 4 vCPUs (AMD EPYC)."]}}